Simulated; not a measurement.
{"formula": "Mn5Ru3", "space_group": "Cmmm", "property": "relaxed structure and formation energy", "method": {"name": "r²SCAN", "program": "dft", "known_error": "On magnetic metals in our tests, it missed measured formation enthalpies by 0.08 eV per atom and volumes by 2% on average. Its competing phases and elements may have used any of our builds. Put on one zero, their energies agreed within 0.13 meV per atom in nine of ten, but about one magnetic run in fifty ended in another state."}, "notes": ["A learned potential took the relaxation's first steps, and DFT finished it. No distortion of lower symmetry was looked for, except any that an order of spins or orbitals brings, so the crystal may be unstable against one.", "The hull is built from a list of measured and predicted phases of these elements, in the same method. Most of those were relaxed by a learned potential and then loosely by DFT, which in a few left the potential's cell as it was.", "In our tests the cohesive energies of 22 transition metals missed by 0.4 eV per atom on average, and a compound carries its elements' errors in proportion.", "The states at the Fermi level are averaged over about 0.1 eV.", "A label such as Mn1 counts that element's sites, in the structure's order.", "The formation energy is relative to antiferromagnetic δ-Mn (lower in r²SCAN than its usual form) and hcp Ru.", "Our list of phases has no other structure of this formula, so none was compared.", "r²SCAN can give a metal moments that are too large, or that the real one lacks, and can choose the wrong order.", "r²SCAN's large moments on Mn made several metals' volumes over 5% too large in our tests."], "structure": {"cell": {"a": 7.564, "b": 7.332, "c": 3.901}, "sites": [["Mn", "2a", 0, 0, 0], ["Mn", "4e", 0.25, 0.25, 0], ["Mn", "4h", 0.2694, 0, 0.5], ["Ru", "2b", 0.5, 0, 0], ["Ru", "4j", 0, 0.2285, 0.5]], "relaxed_in": "r²SCAN", "before_relaxation": {"source": "a calculated one from the Alexandria database", "space_group": "Cmmm", "cell": {"a": 7.262, "b": 7.404, "c": 3.737}, "sites": [["Mn", "2a", 0, 0, 0], ["Mn", "4e", 0.25, 0.25, 0], ["Mn", "4h", 0.2498, 0, 0.5], ["Ru", "2b", 0.5, 0, 0], ["Ru", "4j", 0, 0.2442, 0.5]]}}, "values": {"formation_energy_eV_per_atom": -0.135, "energy_above_hull_meV_per_atom": 2, "cohesive_energy_eV_per_atom": 4.51, "band_gap_eV": 0.0, "states_at_fermi_level_per_eV_per_atom": 0.61, "unenhanced_sommerfeld_coefficient_mJ_per_K2_per_mol_of_atoms": 1.44, "density_g_per_cm3": 8.87, "volume_Å3_per_atom": 13.52, "magnetic_order": "ferrimagnetic", "kind_of_order_is_decided_in_this_method": true, "net_moment_μB_per_formula_unit": 3.34, "dimensions_of_bonding": 3, "is_polar": false, "nearest_neighbours_Å": {"Mn–Ru": 2.57, "Mn–Mn": 2.63}, "neighbours": {"Mn1": "4 Ru at 2.57 Å and 8 Mn (4 at 2.63 and 4 at 2.82 Å) [cuboctahedron]", "Mn2": "6 Mn (2 at 2.63 and 4 at 2.68 Å) and 6 Ru (2 at 2.63 and 4 at 2.72 Å) [cuboctahedron]", "Mn3": "6 Ru (2 at 2.62, 2 at 2.64 and 2 at 2.65 Å) and 6 Mn (4 at 2.68 and 2 at 2.82 Å) [cuboctahedron]", "Ru1": "8 Mn (4 at 2.62 and 4 at 2.63 Å) and 4 Ru at 2.79 Å [cuboctahedron]", "Ru2": "10 Mn at 2.57 to 2.72 Å and 2 Ru at 2.79 Å [cuboctahedron]"}, "lowest_mixture_of_other_formulas": [{"formula": "MnRu", "space_group": "Pm-3m", "share_of_atoms": 0.5, "formation_energy_eV_per_atom": -0.122, "structure_is_by_analogy": true}, {"formula": "Mn3Ru", "space_group": "P4/mmm", "share_of_atoms": 0.5, "formation_energy_eV_per_atom": -0.151, "structure_is_from": "our own calculations"}], "energy_above_that_mixture_meV_per_atom": 2}, "run_times": {"relaxation_and_ground_state": ["The learned potential PET-OMat, first guess at the structure, which DFT may not use (8 atoms): 18 s on 4 vCPUs (Intel Xeon).", "r²SCAN single point, 4 runs (8 atoms, spin-polarised): from 31 s (90 k-points) to 68 s (420 k-points, light settings) on 4 vCPUs (AMD EPYC), summing to 3.6 min.", "r²SCAN relaxation, 7 runs (8 atoms, spin-polarised): from 10 s to 26 s (both of those: 360 k-points, 4 steps) on 16 vCPUs, summing to 2.1 min.", "r²SCAN single point, 12 runs (8 atoms, spin-polarised): from 14 s (90 k-points) to 32 s (420 k-points, light settings) on 4 vCPUs (AMD EPYC), summing to 4.3 min.", "r²SCAN single point, 23 runs (spin-polarised): from 8 s (8 atoms, 420 k-points, light settings) to 25 s (16 atoms, 256 k-points, light settings) on 16 vCPUs, summing to 6.0 min.", "r²SCAN single point with band energies (8 atoms, 800 k-points, bands at 329 k-points, spin-polarised): 20 s on 16 vCPUs (AMD EPYC).", "Together these used 2.8 vCPU-hours."]}}